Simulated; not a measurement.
{"property": "migration barrier of a dopant or an impurity", "host": "Nb", "host_structure": "bcc", "guest": "Zn", "defect": "Zn on a site of Nb, paired with a vacancy of Nb", "definition": "The highest point of the lowest path that was found on which the guest can travel without end in at least one direction, counted from the defect's lowest form (a form is a relaxed local minimum). As for diffusion in equilibrium, the path needn't pass through that form, though a guest that starts there has to get out of it first. Only paths on which the vacancy stays within 4.7 Å of the guest's site count, so the path has any way that the vacancy needs round the guest as well as their exchange. It leaves out the energy to form the vacancy.", "method": "Plane-wave PAW DFT in our DFT code, on the host's r²SCAN lattice, with the supercell fixed and all atoms free. Forms were relaxed from many starts and joined by climbing-image elastic bands, in r²SCAN at 420 eV, in 128 sites with 2×2×2 k-points. In all it took 8 relaxations and 10 bands in r²SCAN. r²SCAN's barrier is from single points on the deciding structures, at 520 eV with 4×4×4 k-points. It has no spin polarisation. There is no zero-point, thermal, spin–orbit or added dispersion term.", "known_errors": "r²SCAN missed 10 measured activation energies of solutes in Cu and Al by 0.23 eV on average (at worst 0.56 too low). No other host was checked. The search can miss a lower form or path. A second one, with other random starts and twice the effort, moved 3 of 97 barriers by over 0.1 eV. VASP, on the same structures, came within 0.02 eV of 18 r²SCAN barriers of closed-shell defects in hosts with a gap, on average, and 0.11 at worst.", "migration_barrier_eV": {"r2SCAN": 0.77}, "r2SCAN_barrier_is_for_travel": "in all three dimensions", "highest_hop_in_which_the_guest_moves": {"top_over_the_lowest_form_eV": {"r2SCAN": 0.77}, "top_over_its_own_lower_end_in_r2SCAN_as_relaxed_eV": 0.63}, "diffusion_by_thermal_vacancies": {"about": "The activation energy is the formation energy, less the binding (positive if they attract), plus the migration barrier, all in r²SCAN.", "r2SCAN_vacancy_formation_eV": 2.82, "r2SCAN_binding_of_the_lowest_pair_eV": 0.35, "r2SCAN_activation_energy_eV": 3.25}, "directions": {"about": "These are r²SCAN's as relaxed, and those by extent count from form A. Directions and planes are in the conventional cell, and stand for their equivalents, which together may span more dimensions than one path does. All but the lowest had a lighter search, and so are upper bounds.", "r2SCAN_barriers_by_extent_of_travel_eV": {"in all three dimensions": 0.82}}, "path": {"about": "Structures and energies here are r²SCAN's as relaxed, before the final single points, and energies count from form A. A letter stands for all of a form's copies by symmetry, and a hop may be taken either way. Up to five of the lowest forms are listed, with those on the path. Other atoms than those named may lie well off their sites.", "forms": {"A": {"r2SCAN_energy_eV": 0.0, "is": "Zn on a site of Nb, with a site of Nb empty 3.3 Å from its own. Nearest to the guest are 8 Nb at 2.82 to 2.85 Å and 5 Nb at 3.15 to 3.24 Å."}, "B": {"r2SCAN_energy_eV": 0.19, "is": "Zn on a site of Nb, with a site of Nb empty 2.9 Å from its own. Nearest to the guest are 7 Nb at 2.84 to 2.91 Å and 6 Nb at 3.13 to 3.32 Å."}, "C": {"r2SCAN_energy_eV": 0.37, "is": "Zn on a site of Nb, with a site of Nb empty 4.7 Å from its own. Nearest to the guest are 8 Nb at 2.85 to 2.90 Å and 6 Nb at 3.23 to 3.33 Å."}}, "hops": [{"hop": 1, "between": ["B", "A"], "largest_moves": "Nb by 2.5 Å", "r2SCAN_energies_along_it_eV": [0.19, 0.27, 0.48, 0.62, 0.35, 0.04, 0.0]}, {"hop": 2, "between": ["B", "B"], "largest_moves": "Zn by 2.8 Å", "r2SCAN_energies_along_it_eV": [0.19, 0.26, 0.53, 0.82, 0.78, 0.53, 0.26, 0.19], "is_the_highest": true}], "a_sequence_of_hops_that_repeats": [1, 2, 1], "at_the_highest_saddle": "Nearest to the guest are 6 Nb at 2.80 Å and at least 6 Nb at 3.44 Å."}, "r2SCAN_as_relaxed_by_sites_in_the_supercell_eV": {"128": 0.82}, "structures": {"about": "The cells are the host's r²SCAN ones. The atoms are those within 4.5 Å of the guest, in Å from it, as r²SCAN relaxed them. The saddle needn't lie beside the lowest form.", "space_group": "Im-3m (229)", "conventional_cell_ang": [[3.303, 0.0, 0.0], [0.0, 3.303, 0.0], [0.0, 0.0, 3.303]], "supercell_ang": [[0.0, 13.213, 0.0], [13.213, 0.0, 0.0], [0.0, 0.0, -13.213]], "lowest_form": ["Zn 0.00 0.00 0.00", "Nb -1.53 1.67 1.67", "Nb -1.54 -1.67 -1.67", "Nb -1.53 1.67 -1.67", "Nb -1.54 -1.67 1.67", "Nb 1.85 -1.54 -1.53", "Nb 1.84 -1.54 1.54", "Nb 1.85 1.53 1.53", "Nb 1.85 1.54 -1.54", "Nb -3.15 0.00 0.00", "Nb 0.11 3.24 0.00", "Nb 0.11 0.00 3.24", "Nb 0.11 -3.24 0.00", "Nb 0.11 0.00 -3.24"], "highest_saddle": ["Zn 0.00 0.00 0.00", "Nb 2.55 -0.81 0.81", "Nb -2.55 0.81 -0.81", "Nb -0.81 2.55 0.81", "Nb 0.81 0.81 2.55", "Nb 0.81 -2.55 -0.81", "Nb -0.81 -0.81 -2.55", "Nb 0.83 -2.36 2.36", "Nb -0.83 2.36 -2.36", "Nb -2.36 0.83 2.36", "Nb -2.36 -2.36 -0.83", "Nb 2.36 -0.83 -2.36", "Nb 2.36 2.36 0.83", "Nb -2.34 -2.33 2.33", "Nb 2.34 2.33 -2.34", "Nb -0.77 -0.77 4.15", "Nb -0.77 -4.15 0.77", "Nb 0.77 4.15 -0.77", "Nb -4.15 -0.77 0.77", "Nb 4.15 0.77 -0.77", "Nb 0.77 0.77 -4.15"]}, "warnings_in_any_run_including_those_set_aside": {"cutoff_below_recommended": "The cutoff of 420 eV is below the recommended 500 eV."}, "run_times": ["a stretch of the search, which is many r²SCAN relaxations and elastic bands, in our DFT code, 2 runs (127 atoms): 1,308 to 6,246 s each on 32 vCPUs (AMD EPYC).", "r²SCAN single point, at the higher cutoff and on the finer mesh, in our DFT code, 4 runs (127 atoms): 461 to 559 s each on 16 vCPUs (AMD EPYC).", "r²SCAN relaxation and single point of a cell without the pair, in our DFT code, 3 runs (127 to 128 atoms): 572 to 763 s each on 16 vCPUs (AMD EPYC)."]}